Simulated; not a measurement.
{"subject": "Segregation of Cu to the coincidence interface of Ru(0001) with N-terminated TiN(111)", "series": ["Guests at the coincidence interface of Ru(0001) with N-terminated TiN(111), in which the guest changes", "Cu at the interfaces of Ru (hcp), in which the other material or the faces that meet changes"], "method": "Plane-wave PAW r²SCAN, at a cutoff of 510 eV, with no spin–orbit coupling, zero-point energy or entropy. The periodic cell has 187 sites and one guest for every 1.01 nm² of the interface, 10.8 Å from its images. Its size is fixed, and its second interface, whose atoms are held, is 12.3 Å away across the Ru. The learned potential PET-MAD proposed forms at the interface from 27 starts. r²SCAN relaxed 7 of those forms, mostly the likeliest to be lowest. The perfect crystal, in a cell of 96 sites, was searched likewise. The starts had the guest both on sites and in holes, and an atom that it replaces goes to the perfect crystal. A guest beside a vacancy wasn't tried, and a large one may lie lower there. Nor was it tried on the sites of the TiN or inside that, where it may lie lower. Relaxations ran to 0.015 eV/Å, looser than the program's default, on 4 k-points with a Gaussian smearing of 0.25 eV. Each energy is a single point on 27 k-points, at a smearing of 0.15 eV, with a search for lower electronic states, extrapolated to no smearing. In those the program solves a few k-points and interpolates to the rest, which isn't its default, and the search's trials take a coarser mesh. The other cells' meshes are about as dense. The other methods are such single points on r²SCAN's lowest structures, scaled to their own volume of Ru: PBEsol (480 eV, lengths × 0.9954) and RPBE (480 eV, lengths × 1.0116). Neighbours are an element's atoms up to 1.25 times as far as its nearest. A segregation energy is a form's energy less that of the guest's lowest form in the perfect crystal, so a negative one means that the interface binds it. Whether the guest would dissolve or precipitate isn't tested.", "known_errors": "In our tests on 6 cases at interfaces, twice the area moved the lowest segregation energy by 0.04 eV on average (8% of the mean size, and at most 0.11 eV), and the change in the work of separation by 0.07 eV on average (8% of the mean size, and at most 0.18 eV). Harder searches on other potentials found a form over 0.05 eV lower, in the bulk or at the interface, in none of 20 random cases, and on the faces in 4 of 20. None of those tests had a compound wire or SiO2. ", "lab_check": "Too few measurements could be compared to pass or fail our segregation energies at interfaces. Against the only one, a loosely measured enthalpy at Al's interface with Al₂O₃, r²SCAN bound the guest too weakly, by 57% of the measured size.", "clean_interface": {"method": "r²SCAN", "surface_cells_of_wire_and_partner": [16, 13], "angle_between_their_shortest_lattice_vectors_deg": 13.9, "wire_strain_percent": 0, "partner_principal_strains_percent": [0.3, 0.3], "wire_thickness_A": 12.3, "partner_thickness_A": 8.9, "wire_atoms_in_a_full_layer": 16, "wire_atoms_added_at_the_interface": 0, "wires_outer_layers": [{"atoms": 16, "spacing_from_the_partners_first_layer_A": 1.81}], "pairs_across_the_interface": {"Ru-N": {"shortest_A": 2.0, "within_2.6_A": {"pairs_per_nm2": 23.7, "mean_A": 2.21}}, "Ru-Ti": {"shortest_A": 2.84, "within_3.67_A": {"pairs_per_nm2": 36.5, "mean_A": 3.27}}}, "work_of_separation_J_m2": 2.63, "work_of_parting_one_layer_within_the_wire_J_m2": 5.77, "found_by": "learned potentials' searches over translations and the number of the wire's atoms, with the lowest forms relaxed in r²SCAN. The orientation and termination were chosen, and the interface was kept sharp."}, "in_the_perfect_crystal": [{"form": "in place of Ru", "r²SCAN": {"site_without_the_guest": {"neighbours": "12 Ru at a mean 2.67 Å", "Voronoi_volume_A3": 13.5}, "guest_to_neighbours_A": {"Ru": [2.65, 2.65, 2.65, 2.65, 2.65, 2.65, 2.71, 2.71, 2.71, 2.71, 2.71, 2.71]}, "guest_Voronoi_volume_A3": 13.6, "largest_move_of_the_host_A": 0.02, "guest_Bader_charge_e": 0.07}}], "at_the_interface": [{"form": "in place of Ru, 0.8 Å from the plane", "such_places_per_nm2": 2.96, "r²SCAN": {"site_without_the_guest": {"neighbours": "2 N at a mean 2.23 Å, 9 Ru at a mean 2.70 Å and 3 Ti at a mean 3.26 Å", "Voronoi_volume_A3": 12.6}, "guest_to_neighbours_A": {"N": [2.27, 2.32, 2.81], "Ru": [2.61, 2.62, 2.66, 2.68, 2.72, 2.74, 2.74, 2.76, 2.83], "Ti": [2.97, 3.38, 3.42]}, "guest_Voronoi_volume_A3": 12.9, "largest_move_of_the_host_A": 0.08, "guest_Bader_charge_e": 0.34}}, {"form": "in place of Ru, 0.9 Å from the plane", "such_places_per_nm2": 2.96, "r²SCAN": {"site_without_the_guest": {"neighbours": "1 N at a mean 2.10 Å and 9 Ru at a mean 2.66 Å", "Voronoi_volume_A3": 12.7}, "guest_to_neighbours_A": {"N": [2.02], "Ru": [2.62, 2.63, 2.64, 2.66, 2.67, 2.7, 2.74, 2.76, 2.81]}, "guest_Voronoi_volume_A3": 12.8, "largest_move_of_the_host_A": 0.08, "guest_Bader_charge_e": 0.31}}, {"form": "in place of Ru, 0.9 Å from the plane", "such_places_per_nm2": 2.96, "r²SCAN": {"site_without_the_guest": {"neighbours": "1 N at a mean 2.03 Å and 9 Ru at a mean 2.67 Å", "Voronoi_volume_A3": 12.9}, "guest_to_neighbours_A": {"N": [1.96], "Ru": [2.6, 2.63, 2.66, 2.66, 2.7, 2.72, 2.74, 2.77, 2.85]}, "guest_Voronoi_volume_A3": 13.0, "largest_move_of_the_host_A": 0.13, "guest_Bader_charge_e": 0.31}}, {"form": "in place of Ru, 0.9 Å from the plane", "such_places_per_nm2": 2.96, "r²SCAN": {"site_without_the_guest": {"neighbours": "2 N at a mean 2.34 Å and 9 Ru at a mean 2.66 Å", "Voronoi_volume_A3": 12.6}, "guest_to_neighbours_A": {"N": [2.04], "Ru": [2.61, 2.62, 2.64, 2.65, 2.66, 2.71, 2.72, 2.78, 2.82]}, "guest_Voronoi_volume_A3": 12.7, "largest_move_of_the_host_A": 0.05, "guest_Bader_charge_e": 0.31}}, {"form": "in place of Ru, 0.9 Å from the plane (the tightest site)", "such_places_per_nm2": 0.99, "r²SCAN": {"site_without_the_guest": {"neighbours": "3 N at a mean 2.43 Å, 9 Ru at a mean 2.67 Å and 1 Ti at a mean 2.84 Å", "Voronoi_volume_A3": 12.4}, "guest_to_neighbours_A": {"N": [2.39, 2.4, 2.4], "Ru": [2.65, 2.65, 2.65, 2.66, 2.67, 2.67, 2.77, 2.77, 2.77], "Ti": [2.76]}, "guest_Voronoi_volume_A3": 12.5, "largest_move_of_the_host_A": 0.03, "guest_Bader_charge_e": 0.35}}, {"form": "in place of Ru, 0.9 Å from the plane", "such_places_per_nm2": 2.96, "r²SCAN": {"site_without_the_guest": {"neighbours": "1 N at a mean 2.00 Å and 9 Ru at a mean 2.66 Å", "Voronoi_volume_A3": 12.8}, "guest_to_neighbours_A": {"N": [1.92], "Ru": [2.61, 2.65, 2.65, 2.68, 2.71, 2.71, 2.71, 2.72, 2.8]}, "guest_Voronoi_volume_A3": 13.0, "largest_move_of_the_host_A": 0.08, "guest_Bader_charge_e": 0.29}}, {"form": "in place of Ru, 2.9 Å from the plane (the roomiest site)", "such_places_per_nm2": 0.99, "r²SCAN": {"site_without_the_guest": {"neighbours": "12 Ru at a mean 2.68 Å and 1 N at a mean 3.62 Å", "Voronoi_volume_A3": 13.6}, "guest_to_neighbours_A": {"Ru": [2.67, 2.67, 2.67, 2.68, 2.68, 2.68, 2.71, 2.71, 2.71, 2.73, 2.73, 2.73], "N": [3.54]}, "guest_Voronoi_volume_A3": 13.9, "largest_move_of_the_host_A": 0.12, "guest_Bader_charge_e": 0.06}}], "cohesion": {"method": "The cell is parted between its two materials by 13 Å of vacuum, with a dipole correction, and relaxed. The change in the work of separation is the guest's energy on the faces less that in its lowest form at the interface (Rice and Wang's measure), so a positive one strengthens it and a negative one embrittles it. This is ideal brittle parting, with no plasticity, and it matters only as far as the guest gathers there. r²SCAN relaxed 2 of the potential's forms on the faces. The two materials stay joined at the cell's second interface.", "lab_check": "This sort missed its lab check, of the sign of a guest's effect on adhesion. With the guest in the lowest form that counted on either face, r²SCAN (in some cases r²SCAN+rVV10) had the right sign in 12 of 13 cases where it lowers a measured adhesion, and in 6 of 11 where it raises one (3 of 11 before we found values on oxides' faces unsound, and stopped counting them). With the guest kept on the wire's face those were 9 of 13 and 9 of 11. Most of the measurements are loose, and a bare face can be far more reactive than a real one.", "with_the_guest_on_the_face_of_the_wire": {"form": "in place of Ru, in the outermost plane of the face of Ru", "r²SCAN": {"site_without_the_guest": {"neighbours": "9 Ru at a mean 2.66 Å"}, "guest_to_neighbours_A": {"Ru": [2.66, 2.66, 2.66, 2.71, 2.71, 2.71, 2.71, 2.71, 2.72]}, "largest_move_of_the_host_A": 0.03, "guest_Bader_charge_e": 0.02, "change_in_work_function_eV": -0.04}, "change_in_work_of_separation_eV_per_guest": {"r²SCAN": -0.02, "PBEsol": -0.12, "RPBE": -0.06}, "at_this_coverage": {"r²SCAN": {"J_m2": 0.0, "percent_of_the_clean_work": -0.1}}}, "with_the_guest_on_the_face_of_the_other_material": {"form": "added, 1.0 Å beyond the outermost plane of the face of TiN", "r²SCAN": {"guest_to_neighbours_A": {"N": [1.96, 1.96, 1.97], "Ti": [2.57, 2.57, 2.57]}, "largest_move_of_the_host_A": 0.1, "guest_Bader_charge_e": 0.77, "change_in_work_function_eV": -0.85}, "change_in_work_of_separation_eV_per_guest": {"r²SCAN": -0.21, "PBEsol": -0.58, "RPBE": -0.13}, "at_this_coverage": {"r²SCAN": {"J_m2": -0.03, "percent_of_the_clean_work": -1.3}}}}, "structure": {"about": "The lowest form at the interface, relaxed in r²SCAN, in Å, from the guest outwards. The interface is normal to z.", "cell": [[10.817, 0.0, 0.0], [-5.409, 9.368, 0.0], [0.0, 0.0, 21.232]], "atoms": "Cu 0.00 0.00 0.00; N 0.04 1.61 1.60; N -0.81 -1.33 1.72; Ru -1.28 -0.78 -2.14; Ru 0.06 1.55 -2.11; Ru -1.29 -2.33 -0.03; Ru 1.40 -0.77 -2.14; Ru -2.71 0.08 -0.05; Ru -1.27 2.42 0.05; Ru 2.74 -0.10 -0.07; Ru 1.50 2.32 0.05; N 2.10 -0.60 1.78; Ru 1.44 -2.43 -0.05; Ti -1.22 0.33 2.69; Ti 1.68 1.11 2.72; Ti 0.87 -1.79 2.78; N -2.92 0.83 1.80; Ru -2.61 1.56 -2.11; Ru 0.06 -3.12 -2.10; Ru 2.76 1.55 -2.10; N 0.43 -0.10 4.04; N 1.25 -3.49 1.72; N 2.93 2.32 1.71; Ru 0.05 0.00 -4.25; Ti -0.45 3.26 2.73; Ti -2.04 -2.54 2.79; Ru -3.96 -2.29 -0.10; Ru -3.99 -0.78 -2.15; Ru -1.28 3.89 -2.11; N -2.10 3.73 1.72; Ru -2.64 -3.13 -2.15; Ru 1.43 3.88 -2.13; N -3.73 -2.07 1.87; Ru -4.02 2.37 -0.07; Ru 2.78 -3.12 -2.15; Ru 4.12 -0.79 -2.16; Ti 3.77 -1.03 2.74; Ru 4.15 -2.40 -0.10; N -1.63 -4.19 1.71; N -1.64 2.05 4.04; N -2.47 -0.82 4.08; N 0.82 4.49 1.83; Ti -4.14 -0.38 2.75; Ru -1.29 2.34 -4.25; Ru -2.65 0.00 -4.26; Ti -3.34 2.51 2.78; Ru -1.29 -2.35 -4.25; Ru 1.41 2.34 -4.25; N -0.40 -2.99 4.07; Ru 1.41 -2.35 -4.26; N 1.27 2.77 4.05; Ru 2.76 -0.01 -4.26; N 3.33 0.61 4.07; N 4.15 -2.73 1.87; N 2.51 -2.28 4.09; Ru -2.58 -4.65 -0.08; Ru -2.59 4.66 -0.08; N 5.03 0.15 1.86; Ru -5.40 0.00 -0.11; Ti 0.02 -4.68 2.82; Ti 0.02 1.57 5.23; Ti 2.50 4.01 2.77; Ti -0.81 -1.33 5.27; Ti 2.90 -3.95 2.78; Ti 2.10 -0.60 5.27; Ru -5.34 1.56 -2.14; Ru -3.99 3.91 -2.11; Ti -2.89 0.86 5.27; N -5.00 3.03 1.69; N -4.57 1.33 4.09; Ru -4.00 2.34 -4.24; Ru -4.00 -2.34 -4.27; Ru 0.06 4.68 -4.26; Ru 4.12 -2.35 -4.26; Ti 1.25 -3.48 5.28; Ti 2.96 2.29 5.27; N -1.23 0.37 6.45; Ru -1.29 -0.79 -6.41; Ru 0.05 1.56 -6.40; Ru 1.40 -0.78 -6.41; Ru 5.48 -3.13 -2.15; N 1.69 1.09 6.45; N 0.86 -1.80 6.47; Ti -3.71 -2.03 5.31; Ti -2.07 3.75 5.27; Ru -5.36 0.00 -4.26; Ru -2.64 4.68 -4.24; N -3.72 4.21 4.06; Ti -1.62 -4.22 5.28; Ti 0.86 4.45 5.28; N 5.43 -1.55 4.13; Ti -6.23 1.84 2.79; Ru -2.65 1.55 -6.39; Ru -5.33 4.67 -0.03; Ru -6.71 2.32 -0.04; Ru 0.05 -3.12 -6.41; Ru 2.75 1.57 -6.39; Ti 5.81 -3.22 2.75; N -0.39 3.25 6.45; N -2.05 -2.51 6.49; Ru 5.59 -4.68 -0.08; Ti 4.18 -2.76 5.31; Ti 5.02 0.13 5.31; N 4.60 -4.44 4.09; Ru -4.01 -0.79 -6.41; Ru -1.31 3.90 -6.41; N 3.78 -1.07 6.52; Ru -2.66 -3.13 -6.42; Ru 1.40 3.90 -6.41; Ru 4.11 -0.78 -6.40; Ru 2.75 -3.12 -6.42; N -3.31 2.53 6.48; N -4.14 -0.36 6.52; Ti 0.42 -0.13 7.80; Ti -4.97 3.03 5.28; N 2.52 3.97 6.48; N 0.03 -4.68 6.50; Ru -6.68 3.89 -2.11; N 2.94 -3.96 6.49; Ti -1.63 2.08 7.80; Ru -6.70 2.34 -4.24; Ti -2.48 -0.79 7.85; Ru -5.35 4.68 -4.25; Ti -0.37 -3.00 7.76; Ti 1.31 2.75 7.80; Ti 2.52 -2.32 7.77; Ru -5.35 1.56 -6.42; Ru 0.05 0.01 -8.51; Ru -4.01 3.90 -6.42; N -6.64 3.49 4.06; Ti 3.33 0.57 7.85; N 0.04 1.57 8.67; N -0.81 -1.32 8.73; Ru -1.31 2.34 -8.51; Ru -2.67 -0.01 -8.53; Ru 1.39 2.35 -8.51; Ru -1.32 -2.35 -8.54; Ru 2.76 0.01 -8.53; Ru 5.45 -3.12 -6.41; Ru 1.40 -2.34 -8.55; N 2.06 -0.64 8.73; Ti -4.57 1.36 7.77; N -6.21 1.81 6.49; Ti -3.25 -3.71 7.77; N -2.89 0.91 8.73; N 7.51 -3.71 4.10; N 5.85 -3.22 6.52; N 2.96 2.28 8.73; Ti -3.72 4.20 7.76; N 1.28 -3.49 8.88; Ti 5.44 -1.56 7.89; N -2.04 3.74 8.73; Ru -4.01 2.34 -8.55; Ru -4.02 -2.35 -8.56; Ru 0.04 -4.68 -8.55; Ru 4.09 -2.33 -8.55; N 0.93 4.42 8.73; N -3.66 -2.07 8.89; N -1.62 -4.19 8.88; Ru -6.71 3.90 -6.42; Ru -5.36 0.00 -8.55; Ru -2.67 -4.68 -8.55; Ru 2.74 -4.67 -8.54; Ti 4.66 -4.45 7.85; N 4.15 -2.79 8.89; N 5.03 0.18 8.89; Ru -8.05 4.68 -4.25; N -4.97 3.01 8.88; Ru 0.04 1.57 -10.57; Ru -1.24 -0.83 -10.58; Ru 1.46 -0.72 -10.57; Ti -6.63 3.50 7.76; Ru -2.66 1.47 -10.57; Ru 0.08 -3.13 -10.60; Ru 2.75 1.66 -10.58; Ru -6.70 2.34 -8.54; Ru 5.44 -4.67 -8.52; Ru 2.70 -3.10 10.54; Ru -2.67 -3.16 10.54; Ru -3.95 -0.85 10.61; Ru -1.40 3.87 -10.58; Ru 1.30 3.94 -10.57; Ru 4.12 -0.68 10.61; Ru -5.34 1.58 10.54; Ru -4.05 3.88 -10.60; Ru 5.35 -3.14 10.61; Ru -6.74 3.95 -10.60"}, "run_times": ["relaxations with the learned potential PET-MAD, which propose the guest's sites, 3 runs (96 to 187 atoms): 141 to 273 s each on 16 vCPUs (AMD EPYC).", "r²SCAN relaxation, 3 runs (96 to 97 atoms): 80 to 276 s each on 8 vCPUs (AMD EPYC).", "r²SCAN single point, with a search for lower electronic states, in the DFT code, 2 runs (96 atoms): 664 to 1,119 s each on 8 vCPUs (AMD EPYC).", "PBEsol stresses of the perfect crystal, for its lattice, in the DFT code (2 atoms): 13 s on 16 vCPUs (AMD EPYC).", "PBEsol single point, with a search for lower electronic states, in the DFT code, 2 runs (96 atoms): 550 to 578 s each on 8 vCPUs (AMD EPYC).", "RPBE stresses of the perfect crystal, for its lattice, in the DFT code (2 atoms): 13 s on 16 vCPUs (AMD EPYC).", "RPBE single point, with a search for lower electronic states, in the DFT code, 2 runs (96 atoms): 554 to 588 s each on 8 vCPUs (AMD EPYC, Intel Xeon).", "r²SCAN relaxation, 9 runs (187 atoms): 260 to 459 s each on 16 vCPUs (AMD EPYC, Intel Xeon).", "r²SCAN single point, with a search for lower electronic states, in the DFT code, 8 runs (187 atoms): 1,206 to 2,042 s each on 16 vCPUs (AMD EPYC, Intel Xeon).", "PBEsol single point, with a search for lower electronic states, in the DFT code, 4 runs (187 to 188 atoms): 30 to 45 s each on one H200.", "RPBE single point, with a search for lower electronic states, in the DFT code, 4 runs (187 to 188 atoms): 30 to 42 s each on one H200.", "r²SCAN relaxation, 4 runs (187 to 188 atoms): 19 to 22 s each on one H200.", "r²SCAN single point, with a search for lower electronic states, in the DFT code, 3 runs (187 to 188 atoms): 78 to 84 s each on one H200.", "PBEsol single point, with a search for lower electronic states, in the DFT code (187 atoms): 1,344 s on 16 vCPUs (AMD EPYC).", "RPBE single point, with a search for lower electronic states, in the DFT code (187 atoms): 1,185 s on 16 vCPUs (Intel Xeon)."]}